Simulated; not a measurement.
{"formula": "MgNiSnO4", "space_group": "Imma", "property": "electric field gradients and quadrupole couplings", "method": {"name": "r²SCAN+U (U = 2.4 eV on Ni)", "program": "our DFT code", "known_error": "In our tests on 74 crystals, none a known magnet or with a U, 83 quadrupole couplings lay typically 10% from the measured ones, but small ones can be far off, and in four salts with nearly degenerate d orbitals Fe's Mössbauer splittings were mostly 1.6 to 3 times too large."}, "notes": ["The gradients are for atoms at rest. Vzz is the tensor's principal value of largest size. A coupling is the size of eQVzz/h, for the isotope's tabulated quadrupole moment Q (Stone, IAEA, INDC(NDS)-0833, 2021). A site's number counts its element's sites in the structure's order.", "Spin–orbit coupling is left out, which can move the gradients at and beside Sn. In our tests it moved some heavy elements' by next to nothing, and Bi's in Bi₂Se₃ by over half.", "The gradient at Ni is less sure than the known error says. In our repeats of gradients over 0.3 × 10²¹ V/m² that passed our other checks, our DFT code's and VASP's sizes differed by over a quarter at 17 of 48 sites of Ni and 12 of 44 of Ir, against 4% of all others.", "The gradients are those of the magnetic state, whose order, uneven filling of the orbitals or slight distortion can give a site a gradient or an asymmetry that the structure's symmetry forbids. Where it makes a site's atoms differ, the largest is given. An NQR line leaves out the hyperfine field of that order, which would split it.", "The remaining notes are on the crystal's structure and ground state.", "In our tests on oxides of divalent Mn or Ni, the gap in r²SCAN with a U was mostly too narrow, by up to 1.8 eV.", "r²SCAN+U can choose the wrong magnetic order, or give one to a crystal that really has none."], "caution": "Some of these results are doubtful; see the notes after them.", "structure": {"cell": {"a": 6.034, "b": 6.218, "c": 8.562}, "sites": [["Mg", "4e", 0, 0.25, 0.6344], ["Ni", "4c", 0.25, 0.25, 0.25], ["Sn", "4a", 0, 0, 0], ["O", "8h", 0, 0.0173, 0.2369], ["O", "8i", 0.2327, 0.25, 0.0035]], "relaxed_in": "r²SCAN+U (U = 2.4 eV on Ni)", "starting_structure": "a calculated one from the Alexandria database"}, "values": {"sites": {"Mg": {"Vzz_1e21_V_per_m2": -0.34, "asymmetry": 0.49, "Vzz_axis": "along b", "isotope": "25Mg", "quadrupole_coupling_size_MHz": 1.64, "highest_NQR_line_MHz": 0.472}, "Ni": {"Vzz_1e21_V_per_m2": 2.61, "asymmetry": 0.15, "isotope": "61Ni", "quadrupole_coupling_size_MHz": 10.2, "highest_NQR_line_MHz": 5.13}, "Sn": {"Vzz_1e21_V_per_m2": -10.6, "asymmetry": 0.59}, "O1": {"Vzz_1e21_V_per_m2": 4.04, "asymmetry": 0.28, "isotope": "17O", "quadrupole_coupling_size_MHz": 2.5, "highest_NQR_line_MHz": 0.738}, "O2": {"Vzz_1e21_V_per_m2": -2.98, "asymmetry": 0.85, "isotope": "17O", "quadrupole_coupling_size_MHz": 1.84, "highest_NQR_line_MHz": 0.499}}}, "ground_state": {"method": "r²SCAN+U", "program": "our DFT code", "energy_above_hull_meV_per_atom": 12, "magnetic_order": "antiferromagnetic"}, "notes_on_the_results": {"notes": ["Where the asymmetry is near 1, Vzz's sign and axis say little."]}, "run_times": {"this_property": ["Our DFT code, r²SCAN+U single point with electric field gradients (28 atoms, 108 k-points, spin-polarised): 38 s on 16 vCPUs (AMD EPYC)."]}}